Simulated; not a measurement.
{"formula": "Na2PbBr4", "space_group": "Cmmm", "property": "band gap", "method": {"name": "HSE06, without phonons or spin–orbit coupling, but for the values that name the coupling", "program": "dft", "known_error": "In our tests on ten halides of Tl or Pb, HSE06 without spin–orbit coupling missed the measured gap by 0.3 eV on average, either way."}, "notes": ["The change that spin–orbit coupling makes to the gap is from HSE06 made self-consistent with it.", "In our tests on five halides of Tl or Pb, HSE06's gap with the coupling was 0.4 to 1.0 eV narrower than the measured one.", "Coordinates of k are in the reciprocal axes of the conventional cell."], "structure": {"cell": {"a": 8.279, "b": 11.97, "c": 4.28}, "sites": [["Na", "4e", 0.25, 0.25, 0], ["Pb", "2c", 0.5, 0, 0.5], ["Br", "4g", 0.2423, 0, 0], ["Br", "4j", 0, 0.2482, 0.5]], "relaxed_in": "r²SCAN+rVV10", "starting_structure": "a calculated one, made by putting other elements into a structure from the Materials Project or the Crystallography Open Database and relaxing it with the learned potential PET-OMat"}, "values": {"band_gap_eV": 4.07, "gap_type": "indirect", "valence_top_at": "zone-boundary point k = (0, 0, 0.5)", "conduction_bottom_at": "zone-boundary point k = (0.5, 0.5, 0)", "least_direct_gap_eV": 4.21, "least_direct_gap_at": "zone-boundary point k = (0.5, 0.5, 0)", "band_gap_with_spin_orbit_eV": 3.54, "least_direct_gap_with_spin_orbit_eV": 3.69}, "ground_state": {"method": "r²SCAN+rVV10", "program": "dft", "energy_above_hull_meV_per_atom": 25, "band_gap_eV": 3.6, "band_gap_with_spin_orbit_eV": 3.06, "magnetic_order": "none"}, "run_times": {"this_property": ["HSE06 single point with band energies (7 atoms, 45 k-points, bands at 7 k-points): 10 s on 16 vCPUs (AMD EPYC).", "HSE06 single point (7 atoms, 16 k-points): 7 s on 16 vCPUs (AMD EPYC).", "HSE06+SOC single point (7 atoms, 16 k-points): 20 s on 16 vCPUs (AMD EPYC).", "Together these used 9.9 vCPU-minutes."]}}